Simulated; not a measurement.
{"formula": "KErO2", "space_group": "R-3m", "property": "point defect", "of": {"defect": "N on O's site"}, "method": {"name": "HSE06 supercell at one k-point, with the atoms held where r²SCAN left them after a search in PBEsol, and corrected for its size, with a higher spin's energy counted from its closed shell's by a second code", "program": "VASP 6.6.1, with our DFT code for the band gap and the permittivities, our DFT code for the energy of a higher spin against its closed shell, and pydefect 0.10.1 for the correction", "known_error": "Only two deep acceptors' levels were checked, which were 0.06 and 0.13 eV deeper than measured. None of those checks against measurement had a state whose energy was counted from its closed shell's by a second code, as one is here."}, "notes": ["Charges from +3 to −1 were calculated, in a supercell of 64 atoms whose images lie 10.0 Å apart. There, at one mean-value k-point, away from Γ, VASP relaxed 20 defect structures with PBEsol, and then, with r²SCAN, the best at each charge that the defect held. A relaxation stops, often at its first step in the second functional, once it is predicted to gain under 4 meV more in the first or 8 meV in the second, and that gain is counted. One that runs out of steps may have up to 50 meV left. The size correction (after Kumagai and Oba) uses a static permittivity of 8.4 to 15.4 by axis.", "The remaining notes are on the crystal's structure and ground state.", "Er is calculated as trivalent, with its 4f electrons held in the core, so their moment and levels are left out. Its PAW file is pslibrary's, regenerated with an added f projector that was set by agreement with VASP.", "The gap in r²SCAN is usually too narrow, but the 4f levels that are left out, above all Pr's and Tb's, can really lie inside a wide gap, and make the real one narrower still."], "caution": "Some of these results are doubtful; see the notes after them.", "values": {"host_band_gap_eV": 5.64, "stable_charges": null, "transition_levels": [{"charges": "+3/+2", "above_valence_band_eV": null, "below_conduction_band_eV": null}, {"charges": "+2/+1", "above_valence_band_eV": null, "below_conduction_band_eV": null}, {"charges": "+1/0", "above_valence_band_eV": null, "below_conduction_band_eV": null}, {"charges": "0/-1", "above_valence_band_eV": 2.49, "below_conduction_band_eV": 3.15}]}, "structure": {"cell": {"a": 3.409, "c": 18.545}, "sites": [["K", "3a", 0, 0, 0], ["Er", "3b", 0, 0, 0.5], ["O", "6c", 0, 0, 0.2282]], "relaxed_in": "r²SCAN", "starting_structure": "a calculated one from the Materials Project"}, "ground_state": {"method": "r²SCAN", "program": "our DFT code", "energy_above_hull_meV_per_atom": 0, "magnetic_order_without_4f_moments": "none"}, "notes_on_the_results": {"notes": ["VASP then ran HSE06 on five of the defect's structures and on the perfect cell, with the atoms held. Those are the states that were stable in r²SCAN or might become so, and the hybrid hasn't tested any other charge. The valence-band top is the perfect cell's highest level, moved by r²SCAN's step from its k-point to the true top, and the gap of 5.6 eV is HSE06's by our DFT code. The 4f electrons of Er are held in the core, so any band edge, level or trapping that they would bring is left out.", "The level (0/−1) lies 2.49 eV above the valence-band top and 3.15 eV below the conduction-band bottom.", "At a charge of −1, it has 3 Er at 2.22 Å and 3 K at 2.77 Å, where O had 3 Er at 2.27 Å and 3 K at 2.77 Å. At a charge of 0, with one unpaired electron and 74% of the atoms' spin on one N, it has 3 Er at 2.35 Å and 3 K at 2.76 Å, where O had 3 Er at 2.27 Å and 3 K at 2.77 Å. At a charge of +1, with two unpaired electrons and 76% of the atoms' spin on one N, it has 3 Er at 2.41 to 2.47 Å and 3 K at 2.77 to 2.82 Å, where O had 3 Er at 2.27 Å and 3 K at 2.77 Å. At a charge of +2, with one unpaired electron and 62% of the atoms' spin on one N, it has 1 O at 1.43 Å, 2 Er at 2.28 Å and 1 K at 2.85 Å, where O had 3 Er at 2.27 Å and 3 K at 2.77 Å (of which 2 K are now 3.27 Å away and 1 Er is now 2.66 Å away), and lies 0.7 Å off the site, and one O atom has moved 0.9 Å towards the defect's site. At a charge of +3, with two unpaired electrons and 78% of the atoms' spin on one N and one O, it has 1 O at 1.31 Å and 2 Er at 2.22 Å, where O had 3 Er at 2.27 Å and 3 K at 2.77 Å (of which 3 K are now 3.26 to 3.94 Å away and 1 Er is now 2.91 Å away), and lies 1.4 Å off the site.", "Where a closed shell's last filled and first empty orbitals lay close in energy and were at least partly localised, our DFT code relaxed it in r²SCAN both without spin and as a triplet. For the charge of +3, where they lay 0.59 eV apart, the triplet was then relaxed in VASP too, and there it lies 0.29 eV lower than the closed shell, and so takes its place. Our DFT code then ran HSE06 on both spins, each held at its own structure in r²SCAN. The higher spin's energy is VASP's for the closed shell plus our DFT code's difference, and its atoms' spins are our DFT code's, by Hirshfeld's partition. In HSE06 the triplet at +3 is 0.36 eV lower than the closed shell, and takes its place. No state with opposed spins and no net moment was sought.", "At a charge of +3, HSE06 leaves a force of 1.3 eV/Å, net of any in the perfect cell, on an atom, so that state might gain up to some tenths of an eV by relaxing.", "Each charge's spin was chosen at a k-point that splits degenerate levels, and in PBEsol unless another came close there or a triplet was run as above, so a higher one may be the true one. Only the nearest neighbours are listed, so longer bonds may be left out.", "In the study in r²SCAN, the last hole at a charge of +3 is bound hardly more deeply, if at all, than one that traps itself in the perfect crystal, which gains 0.51 eV with its self-interaction avoided. So it may belong or pass to the host, and that charge may not be stable. HSE06 often makes so wide a gap too narrow, by a few tenths of an eV or, in the widest, by over 2 eV, so levels may lie further from one edge or both than is given, and one just inside the true gap may be missed.", "With two or more holes, this defect may have a lower structure than the search found, since the atoms around it can then bond or move in more ways than were tried. So the values that this is likeliest to change aren't given, and the others are for the structures that were found.", "The remaining notes are on the crystal's structure and ground state.", "Learned potentials relaxed some other structures of this formula and put them higher, and DFT didn't calculate them, so one may still be lower."]}, "run_times": {"this_property": ["Our DFT code, r²SCAN single point (4 atoms, 196 k-points): 5 s on 4 vCPUs (AMD EPYC).", "Our DFT code, HSE06 single point with band energies (4 atoms, 100 k-points, bands at 1 k-point): 14 s on 16 vCPUs (AMD EPYC).", "Our DFT code, r²SCAN single point with band energies (4 atoms, 432 k-points, bands at 4 k-points): 6 s on 4 vCPUs (AMD EPYC).", "Our DFT code, r²SCAN DFPT Γ-point phonons, permittivity and Born charges with their ground state (4 atoms, 196 k-points, 256-point k-mesh for the field's response in a reduced basis, 480-point k-mesh for the sum of the electric susceptibility): 1.8 min on 4 vCPUs (AMD EPYC).", "pydefect, finite-size charge corrections, 29 runs: 2 to 3 s each on 4 vCPUs, summing to 61 s.", "Our DFT code, r²SCAN relaxation of a supercell's atoms, to compare its spins, 2 runs (64 atoms, 1 k-point): 69 s (3 steps) and 2.5 min (spin-polarised, 4 steps) on 4 vCPUs (Intel Xeon).", "Our DFT code, HSE06 single point of a supercell, to compare its spins, 2 runs (64 atoms, 1 k-point): 3.4 min and 8.2 min (spin-polarised) on 4 vCPUs (Intel Xeon).", "Its runs, timed or not, include those on the perfect crystal, and the semilocal search for the defect's structures."]}}